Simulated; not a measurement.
{"formula": "SrZnGa", "space_group": "C2/m", "property": "optical response and colour of a metal", "method": {"name": "r²SCAN", "program": "dft", "known_error": "In our tests on 21 metals, its reflectance near 633 nm missed the measured one by 4 percentage points in the median, but by 19 to 28 in copper, TiN and AuAl₂, and in an earlier test by 38 in VN."}, "notes": ["The spectrum is that of independent particles, without local fields or spin–orbit coupling. The free electrons' damping isn't calculated, but taken as 0.1 eV. The transitions between bands are smeared by 0.1 eV, and their lifetimes, which would smooth peaks and dips, are left out.", "A reflectance is a flat surface's at normal incidence, and the colour is that of its mirror reflection in daylight. They and ε are means over polarisations. The film is free-standing and has that mean ε, and the sunlight is AM1.5G. The sphere is far smaller than the wavelength, and a value for a range is a mean over photon energy. The dip is the lowest clear local minimum from 390 to 750 nm, and its place is only rough.", "The lowest plasmon is taken as the first energy at which ε₁ rises through zero with an ε₂ under 2, or under 5 if that zero is sharp. The strongest peak of energy loss can lie far higher. Over 8 eV ε₁ often grazes zero, so the plasmon can be many eV wide, and another zero could have counted. Its energy hasn't been tested against measurement."], "values": {"unscreened_plasma_energy_of_free_electrons_eV": 3.82, "least_unscreened_plasma_energy_over_polarisations_eV": 2.9, "polarisation_of_plasmon_and_onset": "in the direction in which the crystal conducts best", "lowest_plasmon_eV": 11.58, "interband_onset_eV": null, "reflectance_percent": {"450 nm": 51, "550 nm": 58, "633 nm": 55, "650 nm": 55}, "permittivity_at_633_nm": {"ε1": 2.0, "ε2": 24}, "dip_in_reflectance": {"wavelength_nm": 440, "reflectance_percent": 50}, "interband_ε2": {"0.5 eV": 26, "0.75 eV": 27, "1 eV": 29, "1.25 eV": 20, "1.5 eV": 20, "2 eV": 24, "3 eV": 13, "5 eV": 3.8}, "colour_CIELAB": {"L*": 80, "a*": -4, "b*": 5, "C*": 7}, "sunlight_absorbed_by_an_opaque_piece_percent": 44, "daylight_through_a_10_nm_film_percent": 21, "width_of_hyperbolic_range_eV": 0.0, "absorption_of_a_small_sphere_in_water_um2_per_um3": {"400 to 700 nm": 17, "700 to 1350 nm": 5.0}, "mean_interband_ε2_from_800_to_2500_nm": 25}, "structure": {"cell": {"a": 10.944, "b": 4.619, "c": 7.742, "beta": 133.83}, "sites": [["Sr", "4i", 0.0428, 0, 0.2985], ["Zn", "4i", 0.3281, 0, 0.2669], ["Ga", "4i", 0.3399, 0, 0.895]], "relaxed_in": "r²SCAN", "starting_structure": "a calculated one from the Alexandria database"}, "ground_state": {"method": "r²SCAN", "program": "dft", "energy_above_hull_meV_per_atom": 7, "magnetic_order": "none"}, "notes_on_the_results": {"notes": ["The free electrons' plasma energy is 3.82 eV (4.2 along b, 4.2 at 16° from a and 2.9 at 28° from c). The plasmon is given for light polarised in the direction in which the crystal conducts best. That polarisation's ε₁ first rises through zero at 0.81 eV, but with an ε₂ of 34 that is too damped to count as a plasmon. The lowest zero that is sharp, or has little loss, is the plasmon at 11.58 eV.", "Up to 8 eV, the mean ε₂ of the transitions between bands has local peaks of 28 at 1.0 eV and 24 at 2.0 eV. For light polarised in the direction in which the crystal conducts best, the ε₂ of the transitions between bands is already over 1 at 0.3 eV, the lowest energy that is looked at, so no onset is given. A clear window, in which it stays under 1 just above the plasmon, is looked for only where the plasmon lies under 5 eV.", "At 633 nm, by axis, ε is −3.8 + 17i along b, 0.17 + 22i at 4° from a and 9.6 + 33i nearly perpendicular to the ab plane. Depending on the polarisation, the reflectance runs from 49 to 61%, a contrast of 11 points by the unrounded values.", "The absorption of a small sphere of it in water has no strong, clear peak between 0.5 and 5 eV, but rises to 138 μm² per μm³ by 5 eV. The sphere's plasmon needs ε₁ near −3.5 and a small ε₂.", "From 0.63 eV to 2.23 eV, ε₁ is negative for one polarisation and positive for another, and that is the widest of several such stretches. But to count as hyperbolic it has to be larger in size than ε₂ in both, and no such range is 0.05 eV wide. Within that stretch it comes nearest at 1.16 eV, where ε is −11 + 28i at 24° from a and 13 + 13i at 20° from c.", "The remaining notes are on the crystal's structure and ground state.", "The crystal lies 7 meV per atom above another structure of this formula, one from OQMD in space group Imm2."]}, "run_times": {"this_property": ["r²SCAN single point with independent-particle optics (6 atoms, 480 k-points, 240-point k-mesh for the optics, 86 bands, k·p interpolation between the k-points): 78 s on 4 vCPUs (Intel Xeon)."]}}